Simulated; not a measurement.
{"formula": "NaLa2RuO6", "space_group": "P2_1/c", "property": "electronic permittivity and Born charges", "method": {"name": "HSE06 perturbation theory, with the ions held, on the structure from r²SCAN, in its magnetic order", "program": "dft", "known_error": "In our tests of HSE06 on 15 magnetic insulators, beside four in which it gave no value or didn't finish, the electronic permittivity was typically 6% from the measured one, and no crystal's mean error was much over 10%, except in two compounds of Eu, whose values were 20 and 51% too high, but no tested crystal had a moment on a 4d or 5d metal."}, "notes": ["The indices and the reflectance, at normal incidence, hold well below the gap and above the vibrations, and the polarisability is by Clausius and Mossotti's relation. A single permittivity is a mean over directions, and the single index and the reflectance follow from the mean electronic permittivity. The principal indices are listed lowest first, and the birefringence is their spread.", "Tensors have x along a and y in the plane of a and b, and a Born tensor is that of the atom at its site's listed position, with a row for each direction of the field. An element's sites are numbered in the structure's order.", "The structure's stability wasn't tested in HSE06.", "The remaining notes are on the crystal's structure and ground state.", "r²SCAN can choose the wrong magnetic order, or give one to a crystal that really has none."], "caution": "Some of these results are doubtful; see the notes after them.", "values": {"electronic_permittivity": 4.7, "refractive_index": 2.17, "principal_refractive_indices": [2.131, 2.176, 2.195], "birefringence": 0.064, "reflectance_below_the_gap": 0.136, "electronic_polarisability_Å3_per_formula_unit": 17.6, "electronic_permittivity_tensor": [[4.74, 0, 0.12], [0, 4.73, 0], [0.12, 0, 4.62]], "born_charges_e": [{"site": "Na", "mean": 1.28, "tensor": [[1.24, 0.13, -0.16], [-0.11, 1.33, 0.04], [0.14, 0.06, 1.26]]}, {"site": "La", "mean": 4.19, "tensor": [[4.33, 0.28, 0.41], [0.29, 4.29, 0.17], [-0.18, 0.67, 3.97]]}, {"site": "Ru", "mean": 5.4, "tensor": [[5.59, 0.06, -0.35], [0.69, 5.27, -0.25], [0.61, 0.24, 5.35]]}, {"site": "O1", "mean": -2.46, "tensor": [[-3.18, 0.32, -0.43], [0.34, -2.03, 0.29], [-0.5, 0.12, -2.17]]}, {"site": "O2", "mean": -2.54, "tensor": [[-2.02, -0.47, -0.54], [-0.42, -3.46, -0.84], [-0.51, -0.81, -2.15]]}, {"site": "O3", "mean": -2.53, "tensor": [[-2.54, 0.33, 0.82], [0.34, -2.09, 0.49], [0.82, 0.47, -2.95]]}]}, "structure": {"cell": {"a": 5.604, "b": 5.929, "c": 9.745, "beta": 124.61}, "sites": [["Na", "2a", 0, 0, 0], ["La", "4e", 0.2317, 0.0641, 0.7476], ["Ru", "2d", 0.5, 0, 0.5], ["O", "4e", 0.1657, 0.1759, 0.4518], ["O", "4e", 0.2692, 0.7221, 0.4393], ["O", "4e", 0.3748, 0.041, 0.2693]], "relaxed_in": "r²SCAN", "starting_structure": "a measured one from the Crystallography Open Database"}, "ground_state": {"method": "r²SCAN", "program": "dft", "energy_above_hull_meV_per_atom": 0, "magnetic_order": "antiferromagnetic"}, "notes_on_the_results": {"notes": ["Where the gap without exact exchange is narrow or closed, as it is here, HSE06's electronic permittivity can be far off.", "The remaining notes are on the crystal's structure and ground state.", "Without a U, the gap in r²SCAN of a compound with moments on an open d shell can be several times too narrow.", "The ground state leaves out spin–orbit coupling, which is strong on Ru, and can change or remove the moments, and with them the order and any gap."]}, "run_times": {"this_property": ["HSE06 single point (20 atoms, 24 k-points, spin-polarised): 37 s on 16 vCPUs (AMD EPYC).", "HSE06 DFPT permittivity and Born charges with their ground state (20 atoms, 24 k-points, further k-points of its own for the field's response, spin-polarised): 7.4 min on 32 vCPUs (AMD EPYC).", "Together these used 4.1 vCPU-hours."]}}